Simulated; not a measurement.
{"formula": "InSnTe", "space_group": "R-3m", "property": "effective masses", "method": {"name": "r²SCAN+rVV10 without spin–orbit coupling or phonons, as the bare bands' conductivity masses, averaged over each edge's carriers at 300 K", "program": "The DFT code and BoltzTraP2 26.3.1", "known_error": "Our tests don't cover masses that fail their checks, or that are from a gap under 0.1 eV."}, "caution": "Some of these results are doubtful; see the notes after them.", "values": {"electron_mass_mₑ": null, "hole_mass_mₑ": null}, "structure": {"cell": {"a": 4.45, "c": 37.613}, "sites": [["In", "6c", 0, 0, 0.2454], ["Sn", "6c", 0, 0, 0.3197], ["Te", "6c", 0, 0, 0.1224]], "relaxed_in": "r²SCAN+rVV10", "starting_structure": "a calculated one, made by putting other elements into a structure from the Materials Project or the Crystallography Open Database and relaxing it with the learned potential PET-OMat"}, "ground_state": {"method": "r²SCAN+rVV10", "program": "dft", "energy_above_hull_meV_per_atom": 16, "magnetic_order": "none"}, "notes_on_the_results": {"notes": ["Carrier masses, by BoltzTraP2 on the DFT code's bands in r²SCAN+rVV10 without spin–orbit coupling, whose gap is 0.09 eV. They are averaged over the carriers in all of a band edge's valleys at 300 K, with one relaxation time. Below, k is in the reciprocal axes of the conventional cell. The figures in these notes are only a guide, and aren't given as values.", "Electrons, whose edge lies at the zone-boundary point k = (0, 0, 1.5): 0.084 mₑ in the ab plane and 0.022 along c, with a harmonic mean of 0.043. Their density-of-states mass, with all bands and valleys, is 0.041 mₑ. At the edge's own wavevector, the next band lies 1.18 eV higher. Among the states within 0.1 eV of the edge, that vertical distance falls to about 1.08 eV.", "Holes, whose edge lies at the zone-boundary point k = (0, 0, 1.5): 0.72 mₑ in the ab plane and 0.042 along c, with a harmonic mean of 0.11. Their density-of-states mass, with all bands and valleys, is 0.26 mₑ. At the edge's own wavevector, the next band lies 0.19 eV lower. Among the states within 0.1 eV of the edge, that vertical distance falls to about 0.09 eV.", "With a gap under 0.1 eV the masses are unsure, since a slight error in the levels could close it, or change a light mass greatly.", "A check of the slopes at some points suggests that the interpolation makes the electrons about 8% too heavy.", "The remaining notes are on the crystal's structure and ground state.", "In r²SCAN+rVV10, a gap as narrow as this crystal's is often half the real one, or less."]}, "run_times": {"this_property": ["r²SCAN+rVV10 single point with band energies (6 atoms, 98 k-points, bands at 42 k-points): 10 s on 4 vCPUs (AMD EPYC).", "r²SCAN+rVV10 single point with band energies, 5 runs (6 atoms, 98 k-points): from 7 s (bands at 115 k-points) to 13 s (bands at 320 k-points) on 16 vCPUs (AMD EPYC), summing to 45 s.", "BoltzTraP2, band interpolation and Boltzmann transport (6 atoms, 4 bands, 378 irreducible k-points): 21 s on 4 vCPUs (AMD EPYC).", "Together these used 14 vCPU-minutes."]}}